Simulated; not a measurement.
{"formula": "Li3CeBi2S6", "space_group": "C2/m", "property": "orbital make-up of the electronic states", "method": {"name": "r²SCAN, with Löwdin's projections of the states", "program": "our DFT code", "known_error": "In our tests on 61 crystals, our DFT code and VASP agreed within 0.05 eV on a centre and 1 point on a share nine times in ten, but another choice of orbitals often changes a share by 10 to 60% of itself, and typically moves a centre by 0.1 eV, or by 0.3 for an early metal's d and 0.7 for a metal's p."}, "notes": ["Our DFT code projects the states on free atoms' orbitals, made orthogonal by Löwdin's method, and our own script averages over energy, so counts and shares are approximate.", "A shell's centre is the mean energy of the middle 80% of its filled states, over all its element's atoms, and its marks are the means around their 10% and 90% points. Its count includes its share of the bonds, so a formally empty shell has one too.", "Energies are from the valence-band top, and states are counted down to −12 eV, or −17 for Ce 5d, Bi 6s, Bi 6p and S 3p. A shell may have gaps between its marks, so its centre is a mean and needn't be a level. Weight in a distant band can pull a mark far out, and the centre too.", "The shares of the highest filled and the lowest empty state are means over any states that are degenerate with them. Those within 0.3 eV can differ, since a flatter band nearby can outweigh that state.", "The rest of the states lies in shells that aren't named, such as most elements' outer s, or in no orbital, as between the atoms. Most metals' empty p shells aren't projected on, so their neighbours' counts and shares take in part of that weight.", "The d shell of Ce is wide enough to take in part of the neighbours' states, so its weight in the filled states can be too high.", "These states are calculated without spin–orbit coupling, which would split Bi 6p and Ce 4f, and could mix or swap the make-up of the band edges.", "The remaining notes are on the crystal's structure and ground state.", "r²SCAN leaves the 4f electron of trivalent Ce at the Fermi level, which can make an insulator a metal. A partly filled 4f shell has several states in r²SCAN, and a calculation can end in one that is up to 0.1 eV per atom above the lowest.", "The ground state leaves out spin–orbit coupling, which may narrow or close its gap.", "r²SCAN can choose the wrong magnetic order, or give one to a crystal that really has none."], "caution": "The crystal's structure or ground state is in some doubt; see the notes after the results.", "structure": {"cell": {"a": 6.942, "b": 12.079, "c": 6.677, "beta": 109.67}, "sites": [["Li", "2a", 0, 0, 0], ["Li", "4g", 0, 0.3149, 0], ["Ce", "2d", 0, 0.5, 0.5], ["Bi", "4h", 0, 0.1649, 0.5], ["S", "4i", 0.2449, 0, 0.7582], ["S", "8j", 0.2472, 0.1679, 0.2405]], "relaxed_in": "r²SCAN", "starting_structure": "a calculated one from the Alexandria database"}, "values": {"filled_shells": {"Ce 5d": {"electrons_per_atom": 1.8, "centre_eV": null, "lower_mark_eV": null, "upper_mark_eV": -2.2}, "Ce 4f": {"electrons_per_atom": 1.2, "centre_eV": -0.28, "lower_mark_eV": -2.6, "upper_mark_eV": 0.0}, "Bi 6s": {"electrons_per_atom": 2.0, "centre_eV": -10.97, "lower_mark_eV": -14.5, "upper_mark_eV": -3.3}, "Bi 6p": {"electrons_per_atom": 2.1, "centre_eV": null, "lower_mark_eV": null, "upper_mark_eV": -3.6}, "S 3p": {"electrons_per_atom": 4.8, "centre_eV": -3.32, "lower_mark_eV": -5.2, "upper_mark_eV": -2.1}}, "shares_within_0.3_eV_of_the_valence_band_top_percent": {"Ce 4f": 99}, "shares_within_0.3_eV_of_the_conduction_band_bottom_percent": {"Ce 4f": 83, "Bi 6p": 7, "S 3p": 6, "the rest": 4}, "shares_of_the_highest_filled_state_percent": {"Ce 4f": 99}, "shares_of_the_lowest_empty_state_percent": {"Ce 4f": 59, "Bi 6p": 21, "S 3p": 11, "the rest": 10}, "other_spins_edge_below_the_valence_band_top_eV": 1.28, "other_spins_edge_above_the_conduction_band_bottom_eV": 0.22, "top_and_bottom_have_opposite_spins": false}, "ground_state": {"method": "r²SCAN", "program": "our DFT code", "energy_above_hull_meV_per_atom": 8, "magnetic_order": "ferromagnetic", "kind_of_order_is_decided_in_this_method": false}, "notes_on_the_results": {"notes": ["Part of Ce 5d lies far down, among the s bands, which pull its lower mark down to −13.4 eV, and can pull its centre too, which comes out at −4.99 eV, so neither is given as a value.", "Part of Bi 6p lies far down, among the s bands, which pull its lower mark down to −12.9 eV, and can pull its centre too, which comes out at −5.55 eV, so neither is given as a value.", "The remaining notes are on the crystal's structure and ground state.", "The magnetic order is undecided, since the lowest states are too close to rank with confidence.", "The magnetic order is in doubt, since the runs that ranked the orders may have filled the orbitals differently.", "Beside the open 4f shell of trivalent Ce, the gap in r²SCAN usually opens at the 4f levels, and one of this size was typically a third of HSE06's in our tests."]}, "run_times": {"this_property": ["Our DFT code, r²SCAN single point with density of states (12 atoms, 5×5×5 k-mesh, 900-point k-mesh for the density of states, spin-polarised): 2.4 min on 16 vCPUs (Intel Xeon)."]}}